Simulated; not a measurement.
{"formula": "C4H12Cu3Mo2N2O10", "space_group": "P-1", "property": "relaxed structure and formation energy", "method": {"name": "r²SCAN+U+rVV10 (U = 2.7 eV on Mo)", "program": "dft", "known_error": "On molecular and organic crystals with hydrogen in our tests, none with a Hubbard U, it put 14 formation energies 0.1 eV per atom below their measured enthalpies, and made volumes 5% too small, on average. Its competing phases and elements may have used any of our builds. Put on one zero, their energies agreed within 0.13 meV per atom in nine of ten, but about one magnetic run in fifty ended in another state."}, "notes": ["The hull is built from a list of measured and predicted phases of these elements, in the same method. Most of those were relaxed by a learned potential and then loosely by DFT, which in a few left the potential's cell as it was.", "The energies of the metals with a U, and of O₂, F₂ and Cl₂, each have a shift that is fitted to measured formation enthalpies.", "The formation energy leaves out zero-point energy, which matters with so much hydrogen, and in our tests those of compounds rich in N–H bonds lay 0.06 to 0.19 eV per atom below their measured enthalpies.", "An organic compound can lie far above the hull and still keep, since its bonds change only over high barriers.", "The groups are judged by their atoms' distances, and leave out bonds to metals.", "A label such as H1 counts that element's sites, in the structure's order.", "Our list of phases has no other structure of this formula, so none was compared.", "r²SCAN binds monovalent Cu in oxides too weakly against divalent Cu and the metal, by about 0.1 eV for each Cu atom in our test against measurement. So it makes Cu₂O unstable against CuO and Cu, though the real one is stable.", "Its gap is called direct or indirect in the zone of the magnetic cell, which is twice as large as the crystal's primitive cell and folds its bands.", "r²SCAN+U+rVV10 can choose the wrong magnetic order, or give one to a crystal that really has none."], "caution": "Some of these results are doubtful; see the notes after them.", "values": {"formation_energy_eV_per_atom": -0.796, "energy_above_hull_meV_per_atom": 199, "band_gap_eV": 1.1, "gap_is_direct": false, "least_direct_gap_eV": 1.11, "density_g_per_cm3": 3.58, "volume_Å3_per_atom": 8.86, "magnetic_order": "antiferromagnetic", "kind_of_order_is_decided_in_this_method": true, "net_moment_μB_per_formula_unit": 0.0, "covalent_groups_of_non_metals_per_formula_unit": {"C4H10N2": 1, "OH": 2}, "dimensions_of_bonding": 3, "is_polar": false, "nearest_neighbours_Å": {"H–O": 0.98, "N–H": 1.03, "H–C": 1.09, "Mo–O": 1.72, "Cu–O": 1.9}, "neighbours": {"N": "1 H at 1.03 Å, 2 C at 1.48 Å (C–N–C 109°) and 1 Cu at 2.00 Å", "H1, H2, H3 and H6": "1 C at 1.09 to 1.10 Å", "H4": "1 N at 1.03 Å, facing 1 O at 1.86 Å (N–H···O 159°)", "H5": "1 O at 0.98 Å, facing 1 O at 2.04 Å (O–H···O 151°)", "Cu1": "6 O (2 at 1.90, 2 at 2.02 and 2 at 2.51 Å)", "Cu2": "5 O at 1.98 to 2.33 Å and 1 N at 2.00 Å [CuO₅N octahedron, uneven bonds, angles 76 to 102°]", "Mo": "5 O (4 at 1.72 to 1.82 and 1 at 2.56 Å)", "C1 and C2": "2 H at 1.09 to 1.10 Å (108 to 109° apart), 1 N at 1.48 Å and 1 C at 1.53 Å (N–C–C 112°)", "O1": "1 H at 0.98 Å and 3 Cu (1 at 2.00, 1 at 2.02 and 1 at 2.05 Å)", "O2": "1 Mo at 1.82 Å and 2 Cu at 1.90 and 2.33 Å", "O3": "2 Mo at 1.79 and 2.56 Å and 2 Cu at 2.29 and 2.51 Å", "O4": "1 Mo at 1.79 Å and 1 Cu at 1.98 Å (Mo–O–Cu 139°)", "O5": "1 Mo at 1.72 Å"}, "shortest_distances_of_other_pairs_Å": {"Cu–Cu": 3.03, "Cu–Mo": 3.19, "Mo–Mo": 3.58}, "lowest_mixture_of_other_formulas": [{"formula": "(NH4)4(CO3)(HCO3)2·H2O", "space_group": "Fmm2", "share_of_atoms": 0.561, "formation_energy_eV_per_atom": -0.93, "structure_is_from": "the Materials Project"}, {"formula": "MoO2", "space_group": "P4_2/mnm", "share_of_atoms": 0.182, "formation_energy_eV_per_atom": -2.067, "structure_is_from": "the Materials Project"}, {"formula": "H2O", "space_group": "R-3", "share_of_atoms": 0.091, "formation_energy_eV_per_atom": -1.085, "structure_is_from": "the Materials Project"}, {"formula": "Cu", "share_of_atoms": 0.091}, {"formula": "C", "share_of_atoms": 0.076}], "energy_above_that_mixture_meV_per_atom": 199}, "measured": ["Measured at 150 K: a = 5.676 Å, b = 5.712 Å, c = 9.447 Å, α = 95.28°, β = 91.56° and γ = 100.25° (Shores et al., Journal of the American Chemical Society, 2005; COD 4100942). The relaxed volume is 2.5% smaller. In the measured cell, the relaxed fractional coordinates put every atom but H within 0.07 Å of its measured place, and every H within 0.29 Å. A measured place of H is often rough, above all where it was found with X-rays, which hardly see H and put it too near the atom that it is bonded to.", "Measured: volume 9.09 Å³/atom (150 K, diffraction)."], "structure": {"cell": {"a": 5.643, "b": 5.658, "c": 9.355, "alpha": 95.13, "beta": 91.89, "gamma": 100.23}, "sites": [["N", "2i", 0.0943, 0.518, 0.6492], ["H", "2i", 0.0776, 0.824, 0.4379], ["H", "2i", 0.0923, 0.1934, 0.3231], ["H", "2i", 0.242, 0.2138, 0.5759], ["H", "2i", 0.2521, 0.637, 0.6386], ["H", "2i", 0.2904, 0.4033, 0.0953], ["H", "2i", 0.275, 0.4777, 0.3771], ["Cu", "1a", 0, 0, 0], ["Cu", "2i", 0.1253, 0.4631, 0.8569], ["Mo", "2i", 0.4692, 0.9451, 0.1843], ["C", "2i", 0.0906, 0.3002, 0.549], ["C", "2i", 0.1036, 0.3598, 0.3932], ["O", "2i", 0.1256, 0.3546, 0.0545], ["O", "2i", 0.141, 0.904, 0.168], ["O", "2i", 0.361, 0.8348, 0.9158], ["O", "2i", 0.427, 0.337, 0.8253], ["O", "2i", 0.4656, 0.929, 0.6412]], "relaxed_in": "r²SCAN+U+rVV10 (U = 2.7 eV on Mo)", "before_relaxation": {"source": "a measured one from the Crystallography Open Database", "space_group": "P-1", "cell": {"a": 5.676, "b": 5.712, "c": 9.447, "alpha": 95.28, "beta": 91.56, "gamma": 100.25}, "sites": [["N", "2i", 0.0925, 0.5183, 0.65], ["H", "2i", 0.059, 0.8135, 0.4409], ["H", "2i", 0.098, 0.2109, 0.3306], ["H", "2i", 0.2272, 0.2262, 0.5737], ["H", "2i", 0.2325, 0.622, 0.633], ["H", "2i", 0.253, 0.429, 0.09], ["H", "2i", 0.2605, 0.4653, 0.3813], ["Cu", "1a", 0, 0, 0], ["Cu", "2i", 0.1229, 0.4645, 0.8577], ["Mo", "2i", 0.4705, 0.9435, 0.1886], ["C", "2i", 0.09, 0.3025, 0.549], ["C", "2i", 0.1049, 0.3608, 0.3934], ["O", "2i", 0.1244, 0.3519, 0.0525], ["O", "2i", 0.1469, 0.9022, 0.1663], ["O", "2i", 0.3604, 0.8389, 0.9094], ["O", "2i", 0.4243, 0.3335, 0.8248], ["O", "2i", 0.4682, 0.9358, 0.6382]]}}, "notes_on_the_results": {"notes": ["DFT reaches this structure both by itself and after a learned potential has taken the relaxation's first steps. No distortion of lower symmetry was looked for, except any that an order of spins or orbitals brings, so the crystal may be unstable against one.", "Through its 6 O, Cu1 shares edges with 4 Cu and 2 Mo, and corners with 2 Mo. Through its 1 N and 5 O, Cu2 shares edges with 3 Cu, and corners with 4 Mo. Through its 5 O, Mo shares edges with 1 Cu and 1 Mo, and corners with 5 Cu. That count leaves out C.", "The formation energy is relative to N₂ molecules, H₂ molecules, fcc Cu, Mo's fitted energy, graphite and O₂'s fitted energy.", "The relaxed crystal is itself among the listed phases, and the Materials Project or the COD lists a sample in its space group.", "Occupations of the d shells' natural orbitals, out of 1 for each spin, with U = 2.7 eV on Mo: Mo, 0.41, 0.40 × 3, 0.39 in both spins.", "The crystal has moments on Cu, which has no U, and in our tests on such compounds the gap in r²SCAN+U+rVV10 was typically a third of HSE06's."]}, "run_times": {"relaxation_and_ground_state": ["The learned potential PET-MAD, first guess at the structure, which DFT may not use (33 atoms): 16 s on 4 vCPUs (Intel Xeon).", "r²SCAN+U+rVV10 single point, 27 runs: from 12 s (33 atoms, 64 k-points, light settings) to 86 s (66 atoms, 32 k-points, spin-polarised, light settings) on 16 vCPUs, summing to 14 min.", "r²SCAN+U+rVV10 relaxation, 5 runs (spin-polarised): from 34 s (33 atoms, 32 k-points, 6 steps) to 2.1 min (66 atoms, 16 k-points, 6 steps) on 16 vCPUs, summing to 4.7 min.", "r²SCAN+U+rVV10 single point with band energies, 2 runs (66 atoms, 72 k-points, spin-polarised): 75 s (bands at 31 k-points) and 1.9 min (bands at 81 k-points) on 16 vCPUs (AMD EPYC).", "Together these used 5.9 vCPU-hours."]}}